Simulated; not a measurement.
{"material": "amorphous SiO₂/largely crystalline HfO₂ with an oxide layer of 50% Ba and 50% Y, at 3.6×10¹⁴ cations/cm²", "family": "thinner and thicker dipole layers between amorphous silica and largely crystalline hafnia", "design": {"dopant": "Y", "codopant": "Ba", "share": 50, "cations": 4}, "added_cations_1e14_per_cm2": {"Ba": 1.81, "Y": 1.81}, "method": "Learned potentials made this structure. NEP89 quenched the two films, and PET-MAD relaxed them, and then, with every mass set to 25 u, melted the middle of the stack at 5000 K, held it at 3200 K for 4.5 ps, cooled it to 1400 K in 9 ps and then to 100 K, and relaxed it. r²SCAN at 500 eV (PAW, Γ point, dipole correction) then relaxed it for up to 12 steps, towards 0.12 eV/Å. Atoms tagged 0 stayed where the potentials put them, and those tagged 2 moved as one body. The undoped stacks' and crystalline oxides' values were calculated beforehand in the DFT code, with the same PAW files. A threshold shift is the vacuum step of a blank, which is the same stack with a layer of HfO₂, less this stack's. The blank's layer has as many cations as this one. What HSE06 adds to the blank is taken from a blank with eight. No cell was tested for whether bonds still join the silica to the hafnia.", "check_against_measurements": "At this dose the method failed its check. With La, Al and Y, mean shifts from the blank were 0.165 V off, where predicting no shift gives 0.166, though the three came out in the measured order. From the stack with no layer, which wasn't the check's zero, they were 0.05 V off. The measured values were interpolated or scaled from other doses, and the other elements and quantities are unchecked at this one. No measured shift was compared for Ba. Measured with Y alone, in other stacks: −0.14 V for 0.1 nm of its oxide, and −0.22 V for 0.7 nm (Zheng et al., IEEE Transactions on Electron Devices, 2022).", "limits": "There is no silicon channel, gate metal or fixed charge, and the layer was put at the interface by hand. The potentials have no explicit long-range electrostatics. PET-MAD's energies favour large dipoles more than r²SCAN's do, so it probably exaggerates differences between layers. The slab's free faces can set its gap. The melt's height is fixed by an assumed volume for each oxide, which the added thickness mostly repeats.", "note": "This is one small glass. Its step scatters from glass to glass by 0.6 to 1.2 V, depending on the layer, so only the mean of many is a prediction. A state's shares are as the DFT code divides it among the atoms, and another division would give other shares.", "zero_of_the_shifts": "The blank only adds HfO₂ to HfO₂, which should shift nothing, yet its vacuum step lies 0.21 ± 0.05 V from that of the stack with no layer, for an unknown cause. So the zero of these shifts is unsure by about that much, and those from the blank were mostly more negative than the measured ones.", "threshold_shift_of_all_cells_V": {"mean": -0.535, "standard_error": 0.074, "cells": 128, "mean_from_the_stack_with_no_layer": -0.322}, "r2SCAN": {"vacuum_step_hafnia_less_silica_eV": -1.786, "slab_gap_eV": 3.726, "highest_filled_state_shares": {"Si": 0.02, "O": 0.94, "Hf": 0.02, "Ba": 0.0, "Y": 0.02}, "lowest_empty_state_shares": {"Si": 0.0, "O": 0.4, "Hf": 0.6, "Ba": 0.0, "Y": 0.0}, "threshold_shift_V": 0.526, "largest_force_left_eV_per_angstrom": 0.055, "dopants": {"Ba": {"effective_coordination_number": 4.79, "oxygen_bond_angstrom": 2.698, "share_of_its_oxygens_on_Si": 0.56, "share_of_its_oxygens_on_Hf": 0.56}, "Y": {"effective_coordination_number": 4.52, "oxygen_bond_angstrom": 2.211, "share_of_its_oxygens_on_Si": 0.56, "share_of_its_oxygens_on_Hf": 0.56}}, "Si_O_Si_bridges": 44, "oxygens_on_one_Si": 8, "O_O_bonds": 0}, "structure_from_the_learned_potentials": {"cell_angstrom": [10.5, 10.5, 28.0], "elements": "Si O Si O O O O O O Si O O O O Si Si O Si O Si O O O O Si O Si Si O O Si O O Si Si Si O O O Si O Si O O O Si Si Si Si O O O O O O O O O O O Si Si O O Si O O Si O O O O O O O Hf Hf O O Hf O O O Hf O O Hf O Hf O O Hf O Hf O O Hf Hf O O Hf O O Hf O O O O Hf Hf Hf O O O O O Hf O Hf O O O O O O O O Hf Hf O O O Hf Hf Hf O O O O O O Hf Hf O O O Ba O O O Y Y Ba", "tags": "000101000011010100011110011110011111011001010010000110010001110111100011112121111121212121212111112212112121222211122122222112111221221212221222111111111", "positions_angstrom": [[9.522, 5.212, 6.462], [1.116, 10.161, 7.672], [8.882, 2.516, 6.455], [1.373, 10.251, 11.734], [2.77, 6.05, 5.629], [7.646, 2.332, 13.054], [8.828, 3.955, 5.678], [6.67, 3.954, 9.028], [2.35, 8.626, 5.747], [1.227, 9.735, 6.083], [0.232, 8.168, 12.813], [0.753, 5.217, 15.078], [7.623, 1.512, 6.188], [4.525, 8.28, 10.151], [9.323, 7.994, 6.402], [3.534, 4.44, 9.137], [2.025, 3.406, 5.367], [4.542, 7.228, 8.912], [2.175, 1.933, 7.418], [2.602, 0.685, 11.29], [8.416, 1.022, 10.713], [0.121, 1.058, 9.29], [2.305, 2.19, 11.831], [5.944, 7.46, 8.094], [6.15, 8.318, 6.714], [3.96, 10.408, 11.773], [9.947, 4.591, 14.286], [10.143, 7.866, 9.563], [2.782, 0.743, 9.674], [8.635, 5.38, 7.829], [1.447, 2.0, 5.96], [5.371, 8.284, 12.691], [6.118, 2.09, 10.978], [6.419, 9.242, 13.622], [9.767, 5.161, 11.351], [2.16, 3.867, 11.621], [1.71, 0.561, 5.24], [4.321, 3.1, 9.479], [5.442, 9.824, 14.836], [3.375, 7.465, 6.198], [9.518, 6.581, 5.619], [7.282, 1.32, 11.865], [7.717, 8.217, 6.294], [4.438, 5.736, 9.514], [3.365, 7.484, 7.823], [2.111, 4.739, 6.343], [1.317, 8.599, 11.749], [8.258, 4.146, 8.805], [6.875, 0.624, 7.354], [3.033, 4.495, 7.639], [9.944, 7.774, 7.908], [6.793, 10.433, 12.542], [0.631, 4.392, 11.798], [5.924, 9.937, 6.806], [8.842, 2.826, 8.053], [9.339, 9.203, 10.002], [4.935, 7.755, 5.742], [0.576, 4.932, 6.842], [10.242, 9.147, 5.713], [1.14, 8.128, 10.162], [9.164, 0.244, 9.498], [5.838, 2.628, 9.489], [5.98, 1.523, 8.346], [9.724, 6.541, 10.454], [4.202, 8.772, 11.677], [8.88, 4.227, 10.326], [10.332, 3.018, 14.146], [1.67, 0.915, 8.57], [10.326, 1.927, 6.083], [8.086, 10.448, 8.199], [2.258, 4.328, 10.074], [2.82, 8.066, 12.134], [7.668, 8.321, 14.001], [1.085, 10.41, 15.145], [1.369, 4.66, 22.756], [1.499, 10.309, 16.998], [8.374, 6.105, 21.226], [8.48, 0.015, 15.264], [10.03, 6.619, 17.007], [10.171, 7.862, 18.636], [8.657, 4.543, 15.367], [5.026, 3.515, 18.387], [6.617, 2.27, 20.75], [9.948, 2.418, 18.601], [1.363, 2.217, 22.693], [6.774, 8.921, 16.969], [3.118, 3.512, 22.332], [1.423, 8.961, 18.749], [6.619, 3.519, 22.336], [10.417, 4.172, 17.826], [4.872, 9.911, 22.752], [3.249, 2.298, 18.532], [10.116, 7.512, 20.735], [3.161, 7.814, 18.565], [8.333, 1.062, 19.096], [1.362, 6.38, 18.988], [8.512, 5.232, 17.322], [5.017, 10.022, 16.759], [6.622, 10.239, 20.939], [8.375, 9.917, 22.75], [8.341, 10.25, 17.296], [3.122, 4.983, 20.94], [4.828, 1.069, 19.133], [6.617, 7.64, 18.589], [10.119, 10.238, 20.929], [1.347, 1.434, 18.873], [3.117, 2.262, 20.745], [8.025, 3.469, 18.173], [4.872, 0.854, 21.23], [10.122, 8.766, 22.318], [1.37, 0.851, 21.218], [10.111, 2.266, 20.739], [9.824, 1.391, 16.976], [4.867, 4.431, 15.413], [8.416, 6.299, 19.096], [8.37, 2.224, 22.702], [4.872, 6.102, 21.229], [3.127, 6.456, 16.993], [3.124, 8.765, 22.323], [6.632, 7.518, 20.744], [3.126, 7.511, 20.74], [3.124, 10.235, 20.932], [4.866, 4.663, 22.76], [3.136, 9.099, 16.852], [8.382, 8.831, 18.864], [1.372, 7.469, 22.688], [10.111, 9.199, 16.984], [1.31, 5.439, 17.056], [6.524, 2.191, 18.659], [8.382, 7.474, 22.701], [6.621, 4.99, 20.947], [2.663, 3.895, 17.386], [8.37, 0.858, 21.224], [1.371, 6.097, 21.222], [4.68, 5.11, 17.187], [4.865, 2.22, 22.706], [6.568, 1.055, 17.016], [4.877, 7.47, 22.699], [8.371, 4.668, 22.757], [10.121, 4.984, 20.936], [4.928, 8.856, 18.593], [6.627, 8.767, 22.328], [10.118, 3.514, 22.328], [1.373, 9.911, 22.743], [3.285, 1.134, 16.907], [9.226, 5.302, 12.927], [5.61, 5.224, 13.239], [3.216, 4.388, 12.685], [4.825, 6.363, 19.079], [6.611, 6.041, 17.182], [8.564, 2.106, 14.971], [9.777, 8.916, 14.583], [2.418, 2.603, 14.671]]}, "structure_after_r2SCAN": {"cell_angstrom": [10.5, 10.5, 28.0], "elements": "Si O Si O O O O O O Si O O O O Si Si O Si O Si O O O O Si O Si Si O O Si O O Si Si Si O O O Si O Si O O O Si Si Si Si O O O O O O O O O O O Si Si O O Si O O Si O O O O O O O Hf Hf O O Hf O O O Hf O O Hf O Hf O O Hf O Hf O O Hf Hf O O Hf O O Hf O O O O Hf Hf Hf O O O O O Hf O Hf O O O O O O O O Hf Hf O O O Hf Hf Hf O O O O O O Hf Hf O O O Ba O O O Y Y Ba", "tags": "000101000011010100011110011110011111011001010010000110010001110111100011112121111121212121212111112212112121222211122122222112111221221212221222111111111", "positions_angstrom": [[9.522, 5.212, 6.462], [1.116, 10.161, 7.672], [8.882, 2.516, 6.455], [1.32, 10.279, 11.682], [2.77, 6.05, 5.629], [7.61, 2.413, 12.905], [8.828, 3.955, 5.678], [6.67, 3.954, 9.028], [2.35, 8.626, 5.747], [1.227, 9.735, 6.083], [0.154, 8.176, 12.72], [0.608, 5.448, 14.834], [7.623, 1.512, 6.188], [4.484, 8.319, 10.115], [9.323, 7.994, 6.402], [3.504, 4.459, 9.132], [2.025, 3.406, 5.367], [4.542, 7.228, 8.912], [2.175, 1.933, 7.418], [2.547, 0.733, 11.278], [8.404, 1.082, 10.648], [0.126, 1.09, 9.271], [2.204, 2.252, 11.77], [5.944, 7.46, 8.094], [6.15, 8.318, 6.714], [3.905, 10.457, 11.764], [9.828, 4.742, 14.099], [10.138, 7.915, 9.534], [2.782, 0.762, 9.671], [8.635, 5.38, 7.829], [1.447, 2.0, 5.96], [5.32, 8.328, 12.608], [6.04, 2.06, 10.932], [6.326, 9.321, 13.539], [9.738, 5.237, 11.259], [2.099, 3.924, 11.512], [1.71, 0.561, 5.24], [4.295, 3.128, 9.473], [5.269, 9.976, 14.634], [3.375, 7.465, 6.198], [9.518, 6.581, 5.619], [7.249, 1.35, 11.772], [7.717, 8.217, 6.294], [4.408, 5.75, 9.547], [3.365, 7.484, 7.823], [2.111, 4.739, 6.343], [1.274, 8.629, 11.707], [8.258, 4.146, 8.805], [6.875, 0.624, 7.354], [3.033, 4.495, 7.639], [9.944, 7.774, 7.908], [6.801, 10.446, 12.44], [0.616, 4.538, 11.773], [5.924, 9.937, 6.806], [8.842, 2.826, 8.053], [9.359, 9.254, 9.994], [4.935, 7.755, 5.742], [0.576, 4.932, 6.842], [10.242, 9.147, 5.713], [1.139, 8.137, 10.127], [9.169, 0.282, 9.467], [5.806, 2.64, 9.463], [5.98, 1.523, 8.346], [9.663, 6.593, 10.367], [4.134, 8.83, 11.626], [8.904, 4.226, 10.292], [10.264, 3.184, 14.021], [1.67, 0.915, 8.57], [10.326, 1.927, 6.083], [8.086, 10.448, 8.199], [2.153, 4.326, 9.957], [2.773, 8.11, 12.115], [7.509, 8.332, 13.976], [0.833, 10.534, 14.879], [1.117, 4.889, 22.443], [1.216, 10.553, 16.722], [8.122, 6.334, 20.913], [8.269, 0.156, 15.018], [9.785, 6.832, 16.696], [9.926, 8.067, 18.342], [8.502, 4.69, 15.127], [4.794, 3.737, 18.091], [6.365, 2.498, 20.437], [9.712, 2.635, 18.313], [1.11, 2.445, 22.38], [6.521, 9.138, 16.733], [2.866, 3.741, 22.019], [1.17, 9.192, 18.467], [6.367, 3.748, 22.024], [10.19, 4.392, 17.564], [4.62, 10.139, 22.44], [3.017, 2.525, 18.244], [9.864, 7.741, 20.422], [2.908, 8.062, 18.262], [8.089, 1.284, 18.79], [1.108, 6.612, 18.701], [8.273, 5.444, 17.018], [4.765, 10.256, 16.533], [6.37, 10.468, 20.626], [8.123, 10.146, 22.437], [8.088, 10.433, 17.03], [2.87, 5.212, 20.628], [4.595, 1.28, 18.807], [6.374, 7.838, 18.293], [9.866, 10.467, 20.616], [1.12, 1.673, 18.606], [2.865, 2.491, 20.432], [7.805, 3.652, 17.81], [4.62, 1.082, 20.917], [9.87, 8.995, 22.006], [1.118, 1.079, 20.905], [9.859, 2.495, 20.426], [9.698, 1.531, 16.731], [4.634, 4.626, 15.161], [8.171, 6.505, 18.791], [8.118, 2.453, 22.389], [4.62, 6.33, 20.916], [2.882, 6.698, 16.704], [2.871, 8.993, 22.01], [6.38, 7.746, 20.431], [2.873, 7.739, 20.427], [2.872, 10.464, 20.619], [4.614, 4.891, 22.448], [2.894, 9.353, 16.59], [8.14, 9.036, 18.6], [1.119, 7.698, 22.375], [9.869, 9.39, 16.733], [1.085, 5.662, 16.801], [6.288, 2.418, 18.343], [8.13, 7.702, 22.388], [6.369, 5.219, 20.634], [2.442, 4.135, 17.121], [8.118, 1.086, 20.911], [1.119, 6.325, 20.909], [4.433, 5.343, 16.91], [4.613, 2.448, 22.393], [6.349, 1.276, 16.715], [4.625, 7.699, 22.386], [8.119, 4.896, 22.444], [9.869, 5.212, 20.623], [4.682, 9.076, 18.325], [6.375, 8.996, 22.016], [9.865, 3.742, 22.015], [1.121, 10.139, 22.43], [3.049, 1.378, 16.616], [9.099, 5.42, 12.763], [5.569, 5.497, 13.028], [3.226, 4.479, 12.474], [4.582, 6.587, 18.777], [6.374, 6.249, 16.878], [8.492, 2.254, 14.796], [9.61, 9.018, 14.401], [2.418, 2.954, 14.511]]}, "run_times": ["melt and quench of 2 cells with the learned potential PET-MAD, 64 runs (153 atoms): 1,870 to 5,090 s each on 4 vCPUs (AMD EPYC, Intel Xeon).", "r²SCAN relaxation, 128 runs (153 atoms): 103 to 1,250 s each on 16 vCPUs (AMD EPYC, Intel Xeon).", "HSE06 single point, 4 runs (153 atoms): 381 to 768 s each on 16 vCPUs (AMD EPYC, Intel Xeon)."]}